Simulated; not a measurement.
{"formula": "SiP2O7", "space_group": "P6_3/m", "property": "shifts of the vibrations at Γ with pressure", "method": {"name": "harmonic modes at Γ, from force constants by perturbation theory in r²SCAN, in cells with 2% less and more volume, with the shape and atoms relaxed", "program": "The DFT code, with our own scripts for the modes and their slopes", "known_error": "In our tests on 14 insulators without moments, half of 62 measured slopes, all under 10 cm⁻¹ per GPa, were met within 0.4, and nine in ten within 1.1."}, "notes": ["A Grüneisen parameter is −d ln ν/d ln V, and a slope is that times the frequency over the bulk modulus, both at zero pressure and 0 K.", "In our tests, two codes' Grüneisen parameters differed by up to 0.15 for lines above 170 cm⁻¹, and mostly by up to 0.4 for those from 90 to 150, and none under 90 was compared. For a line near 90 cm⁻¹ that pressure softens fast, they were −5.9 and −4.4.", "Polar modes are taken at their transverse frequencies.", "The remaining notes are on the crystal's structure and ground state.", "A real form can lie above another if it is made at high pressure or temperature. DFT can also misrank two forms, as r²SCAN puts rutile above anatase, and hcp Co above bcc.", "The gap in r²SCAN is typically 20 to 30% too narrow, by our tests."], "caution": "Some of these results are doubtful; see the notes after them.", "structure": {"cell": {"a": 4.718, "c": 12.032}, "sites": [["Si", "2b", 0, 0, 0], ["P", "4f", "1/3", "2/3", 0.12], ["O", "2c", "1/3", "2/3", 0.25], ["O", "12i", 0.0637, 0.3298, 0.086]], "relaxed_in": "r²SCAN", "starting_structure": "a measured one from the Crystallography Open Database"}, "values": {"highest_mode_slope_cm-1_per_GPa": 10.8, "highest_mode_gruneisen_parameter": 0.71, "least_gruneisen_parameter_of_modes_from_50_cm-1": -0.85, "modes": [{"frequency_cm-1": 96, "symmetry": "E2u", "allowed_in": "neither Raman nor infrared", "gruneisen_parameter": -0.7, "slope_cm-1_per_GPa": -0.8, "kinetic_energy_and_motion": "O 57%, P 27%, Si 16%; turns P₂O₇ groups"}, {"frequency_cm-1": 111, "symmetry": "E2g", "allowed_in": "Raman", "gruneisen_parameter": 1.9, "slope_cm-1_per_GPa": 2.5, "kinetic_energy_and_motion": "O 94%; bends P₂O₇ groups"}, {"frequency_cm-1": 172, "symmetry": "E1g", "allowed_in": "Raman", "gruneisen_parameter": 2.63, "slope_cm-1_per_GPa": 5.3, "kinetic_energy_and_motion": "O 83%, P 17%; turns P₂O₇ groups"}, {"frequency_cm-1": 217, "symmetry": "E1u", "allowed_in": "infrared", "gruneisen_parameter": -0.85, "slope_cm-1_per_GPa": -2.2, "kinetic_energy_and_motion": "O 99%; bends P₂O₇ groups"}, {"frequency_cm-1": 228, "symmetry": "E2g", "allowed_in": "Raman", "gruneisen_parameter": 0.8, "slope_cm-1_per_GPa": 2.1, "kinetic_energy_and_motion": "O 79%, P 21%; shifts P₂O₇ groups"}, {"frequency_cm-1": 268, "symmetry": "Bu", "allowed_in": "neither Raman nor infrared", "gruneisen_parameter": 0.45, "slope_cm-1_per_GPa": 1.4, "kinetic_energy_and_motion": "O 66%, Si 25%; bends P₂O₇ groups"}, {"frequency_cm-1": 290, "symmetry": "Bg", "allowed_in": "neither Raman nor infrared", "gruneisen_parameter": 2.12, "slope_cm-1_per_GPa": 7.2, "kinetic_energy_and_motion": "O 73%, P 27%"}, {"frequency_cm-1": 330, "symmetry": "Ag", "allowed_in": "Raman", "gruneisen_parameter": 3.32, "slope_cm-1_per_GPa": 12.8, "kinetic_energy_and_motion": "O 99%; turns P₂O₇ groups"}, {"frequency_cm-1": 356, "symmetry": "E2u", "allowed_in": "neither Raman nor infrared", "gruneisen_parameter": 0.26, "slope_cm-1_per_GPa": 1.1, "kinetic_energy_and_motion": "O 88%; bends P₂O₇ groups"}, {"frequency_cm-1": 362, "symmetry": "Au", "allowed_in": "infrared", "gruneisen_parameter": 1.82, "slope_cm-1_per_GPa": 7.7, "kinetic_energy_and_motion": "O 96%; bends P₂O₇ groups"}, {"frequency_cm-1": 366, "symmetry": "Bu", "allowed_in": "neither Raman nor infrared", "gruneisen_parameter": 1.9, "slope_cm-1_per_GPa": 8.1, "kinetic_energy_and_motion": "O 98%; turns P₂O₇ groups"}, {"frequency_cm-1": 381, "symmetry": "Bg", "allowed_in": "neither Raman nor infrared", "gruneisen_parameter": 1.78, "slope_cm-1_per_GPa": 7.9, "kinetic_energy_and_motion": "O 73%, P 27%"}, {"frequency_cm-1": 398, "symmetry": "E1u", "allowed_in": "infrared", "gruneisen_parameter": 0.38, "slope_cm-1_per_GPa": 1.8, "kinetic_energy_and_motion": "O 83%, Si 16%; bends P₂O₇ groups"}, {"frequency_cm-1": 448, "symmetry": "E1g", "allowed_in": "Raman", "gruneisen_parameter": 0.32, "slope_cm-1_per_GPa": 1.7, "kinetic_energy_and_motion": "O 81%, P 19%; bends P₂O₇ groups"}, {"frequency_cm-1": 472, "symmetry": "Au", "allowed_in": "infrared", "gruneisen_parameter": 0.14, "slope_cm-1_per_GPa": 0.8, "kinetic_energy_and_motion": "O 53%, P 47%; bends P₂O₇ groups"}, {"frequency_cm-1": 481, "symmetry": "E2g", "allowed_in": "Raman", "gruneisen_parameter": 0.29, "slope_cm-1_per_GPa": 1.6, "kinetic_energy_and_motion": "O 91%; bends P₂O₇ groups"}, {"frequency_cm-1": 485, "symmetry": "E2u", "allowed_in": "neither Raman nor infrared", "gruneisen_parameter": 0.77, "slope_cm-1_per_GPa": 4.4, "kinetic_energy_and_motion": "O 47%, Si 45%"}, {"frequency_cm-1": 486, "symmetry": "E1u", "allowed_in": "infrared", "gruneisen_parameter": 0.76, "slope_cm-1_per_GPa": 4.3, "kinetic_energy_and_motion": "O 51%, Si 41%"}, {"frequency_cm-1": 493, "symmetry": "Ag", "allowed_in": "Raman", "gruneisen_parameter": 0.72, "slope_cm-1_per_GPa": 4.2, "kinetic_energy_and_motion": "O 90%; bends P₂O₇ groups"}, {"frequency_cm-1": 580, "symmetry": "Bg", "allowed_in": "neither Raman nor infrared", "gruneisen_parameter": 0.3, "slope_cm-1_per_GPa": 2.0, "kinetic_energy_and_motion": "O 80%, P 20%; bends P₂O₇ groups"}, {"frequency_cm-1": 587, "symmetry": "Au", "allowed_in": "infrared", "gruneisen_parameter": 0.88, "slope_cm-1_per_GPa": 6.1, "kinetic_energy_and_motion": "Si 79%, O 17%; stretches Si–O"}, {"frequency_cm-1": 603, "symmetry": "E1g", "allowed_in": "Raman", "gruneisen_parameter": 0.55, "slope_cm-1_per_GPa": 3.9, "kinetic_energy_and_motion": "O 74%, P 26%; bends P₂O₇ groups"}, {"frequency_cm-1": 609, "symmetry": "E2g", "allowed_in": "Raman", "gruneisen_parameter": 0.52, "slope_cm-1_per_GPa": 3.7, "kinetic_energy_and_motion": "O 75%, P 25%; bends P₂O₇ groups"}, {"frequency_cm-1": 671, "symmetry": "E2u", "allowed_in": "neither Raman nor infrared", "gruneisen_parameter": 0.62, "slope_cm-1_per_GPa": 4.8, "kinetic_energy_and_motion": "O 44%, Si 29%, P 27%; bends P₂O₇ groups"}, {"frequency_cm-1": 677, "symmetry": "E1u", "allowed_in": "infrared", "gruneisen_parameter": 0.59, "slope_cm-1_per_GPa": 4.6, "kinetic_energy_and_motion": "O 47%, Si 28%, P 25%; bends P₂O₇ groups"}, {"frequency_cm-1": 678, "symmetry": "Bu", "allowed_in": "neither Raman nor infrared", "gruneisen_parameter": 0.66, "slope_cm-1_per_GPa": 5.2, "kinetic_energy_and_motion": "Si 67%, O 24%; stretches Si–O"}, {"frequency_cm-1": 725, "symmetry": "Bu", "allowed_in": "neither Raman nor infrared", "gruneisen_parameter": 0.39, "slope_cm-1_per_GPa": 3.3, "kinetic_energy_and_motion": "P 66%, O 34%; stretches P–O symmetrically"}, {"frequency_cm-1": 730, "symmetry": "Ag", "allowed_in": "Raman", "gruneisen_parameter": 0.35, "slope_cm-1_per_GPa": 3.0, "kinetic_energy_and_motion": "P 74%, O 26%; stretches P–O symmetrically"}, {"frequency_cm-1": 1026, "symmetry": "Au", "allowed_in": "infrared", "gruneisen_parameter": 0.43, "slope_cm-1_per_GPa": 5.1, "kinetic_energy_and_motion": "O 86%; stretches P–O"}, {"frequency_cm-1": 1100, "symmetry": "E1g", "allowed_in": "Raman", "gruneisen_parameter": 0.32, "slope_cm-1_per_GPa": 4.1, "kinetic_energy_and_motion": "O 62%, P 38%; stretches P–O antisymmetrically"}, {"frequency_cm-1": 1102, "symmetry": "E2g", "allowed_in": "Raman", "gruneisen_parameter": 0.32, "slope_cm-1_per_GPa": 4.1, "kinetic_energy_and_motion": "O 62%, P 38%; stretches P–O antisymmetrically"}, {"frequency_cm-1": 1142, "symmetry": "E2u", "allowed_in": "neither Raman nor infrared", "gruneisen_parameter": 0.21, "slope_cm-1_per_GPa": 2.7, "kinetic_energy_and_motion": "O 64%, P 36%; stretches P–O antisymmetrically"}, {"frequency_cm-1": 1144, "symmetry": "E1u", "allowed_in": "infrared", "gruneisen_parameter": 0.2, "slope_cm-1_per_GPa": 2.7, "kinetic_energy_and_motion": "O 64%, P 36%; stretches P–O antisymmetrically"}, {"frequency_cm-1": 1146, "symmetry": "Bg", "allowed_in": "neither Raman nor infrared", "gruneisen_parameter": 0.06, "slope_cm-1_per_GPa": 0.8, "kinetic_energy_and_motion": "O 96%; stretches P–O symmetrically"}, {"frequency_cm-1": 1172, "symmetry": "Ag", "allowed_in": "Raman", "gruneisen_parameter": 0.07, "slope_cm-1_per_GPa": 1.0, "kinetic_energy_and_motion": "O 86%; stretches P–O symmetrically"}, {"frequency_cm-1": 1180, "symmetry": "Bu", "allowed_in": "neither Raman nor infrared", "gruneisen_parameter": 0.15, "slope_cm-1_per_GPa": 2.1, "kinetic_energy_and_motion": "O 79%, P 16%; stretches P–O symmetrically"}, {"frequency_cm-1": 1208, "symmetry": "Au", "allowed_in": "infrared", "gruneisen_parameter": 0.56, "slope_cm-1_per_GPa": 7.9, "kinetic_energy_and_motion": "O 92%; stretches P–O antisymmetrically"}, {"frequency_cm-1": 1290, "symmetry": "Bg", "allowed_in": "neither Raman nor infrared", "gruneisen_parameter": 0.71, "slope_cm-1_per_GPa": 10.8, "kinetic_energy_and_motion": "O 78%, P 22%; stretches P–O antisymmetrically"}], "bulk_modulus_GPa": 85, "percent_change_of_axes_for_1_percent_of_volume": {"a": 0.45, "c": 0.1}}, "ground_state": {"method": "r²SCAN", "program": "dft", "energy_above_hull_meV_per_atom": 6, "magnetic_order": "none"}, "notes_on_the_results": {"notes": ["Its harmonic spectrum, by frozen waves, has a mode of 36i cm⁻¹ at K, so the crystal may distort at 0 K, and all of this is for the undistorted structure.", "The remaining notes are on the crystal's structure and ground state.", "The crystal's relaxation began in space group P6_3 with 20 atoms in the primitive cell, and ended within 0.03 Å of the higher symmetry of space group P6_3/m.", "The crystal lies 6 meV per atom above another structure of this formula, a measured one (COD 8103663) in space group P2_1/c."]}, "run_times": {"this_property": ["r²SCAN relaxation in a fixed cell, 5 runs (20 atoms, 192 k-points): from 6 s (1 step) to 16 s (5 steps) on 16 vCPUs (AMD EPYC), summing to 46 s.", "r²SCAN DFPT Γ-point phonons with their ground state, 3 runs (20 atoms, 50 k-points): 21 to 24 s each on 16 vCPUs (AMD EPYC), summing to 67 s.", "Together these used 30 vCPU-minutes."]}}